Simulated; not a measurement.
{"formula": "LiTa2Ru3", "space_group": "P4/mmm", "property": "relaxed structure and formation energy", "method": {"name": "r²SCAN", "program": "dft", "known_error": "On alloys and other crystals with few anions or none in our tests, it missed measured formation enthalpies by 0.05 eV per atom and volumes by 1.5% on average. Its competing phases and elements may have used any of our builds. Put on one zero, their energies agreed within 0.13 meV per atom in nine of ten, but about one magnetic run in fifty ended in another state."}, "notes": ["A learned potential took the relaxation's first steps, and DFT finished it. No distortion of lower symmetry was looked for, except any that an order of spins or orbitals brings, so the crystal may be unstable against one.", "The values with spin–orbit coupling rest on a further run, with no atom moved. All the others leave it out.", "The hull is built from a list of measured and predicted phases of these elements, in the same method. Most of those were relaxed by a learned potential and then loosely by DFT, which in a few left the potential's cell as it was.", "In our tests the cohesive energies of 22 transition metals missed by 0.4 eV per atom on average, and a compound carries its elements' errors in proportion.", "The states at the Fermi level are averaged over about 0.1 eV.", "A label such as Ru1 counts that element's sites, in the structure's order.", "The formation energy is relative to bcc Li, bcc Ta and hcp Ru.", "Our list of phases has no other structure of this formula, so none was compared."], "structure": {"cell": {"a": 3.13, "c": 8.982}, "sites": [["Li", "1a", 0, 0, 0], ["Ta", "2g", 0, 0, 0.3148], ["Ru", "1d", 0.5, 0.5, 0.5], ["Ru", "2h", 0.5, 0.5, 0.1589]], "relaxed_in": "r²SCAN", "before_relaxation": {"source": "a guess, made by putting other elements into another crystal's structure, and relaxing or resizing it with learned potentials", "space_group": "P4/mmm", "cell": {"a": 3.143, "c": 9.02}, "sites": [["Li", "1a", 0, 0, 0], ["Ta", "2g", 0, 0, 0.3121], ["Ru", "1d", 0.5, 0.5, 0.5], ["Ru", "2h", 0.5, 0.5, 0.1625]]}}, "values": {"formation_energy_eV_per_atom": -0.353, "energy_above_hull_meV_per_atom": 0, "cohesive_energy_eV_per_atom": 6.42, "band_gap_eV": 0.0, "states_at_fermi_level_per_eV_per_atom": 0.26, "unenhanced_sommerfeld_coefficient_mJ_per_K2_per_mol_of_atoms": 0.61, "density_g_per_cm3": 12.68, "volume_Å3_per_atom": 14.66, "magnetic_order": "none", "formation_energy_with_spin_orbit_eV_per_atom": -0.359, "band_gap_with_spin_orbit_eV": 0.0, "states_at_fermi_level_with_spin_orbit_per_eV_per_atom": 0.27, "dimensions_of_bonding": 3, "is_polar": false, "nearest_neighbours_Å": {"Ta–Ru": 2.62, "Li–Ru": 2.63}, "neighbours": {"Li": "8 Ru at 2.63 Å and 2 Ta at 2.83 Å", "Ta": "8 Ru (4 at 2.62 and 4 at 2.77 Å), 1 Li at 2.83 Å and 5 Ta (4 at 3.13 and 1 at 3.33 Å)", "Ru1": "8 Ta at 2.77 Å and 6 Ru (2 at 3.06 and 4 at 3.13 Å)", "Ru2": "4 Ta at 2.62 Å, 4 Li at 2.63 Å and 6 Ru (1 at 2.86, 1 at 3.06 and 4 at 3.13 Å)"}, "shortest_distances_of_other_pairs_Å": {"Li–Li": 3.13}, "lowest_mixture_of_other_formulas": [{"formula": "Ta3Ru5", "space_group": "Pbam", "share_of_atoms": 0.571, "formation_energy_eV_per_atom": -0.401, "structure_is_by_analogy": true}, {"formula": "LiTa5Ru6", "space_group": "Immm", "share_of_atoms": 0.286, "formation_energy_eV_per_atom": -0.423, "structure_is_from": "Alexandria"}, {"formula": "Li", "share_of_atoms": 0.143}], "energy_above_that_mixture_meV_per_atom": -3}, "notes_on_the_results": {"notes": ["The relaxed crystal is itself among the listed phases, one built by analogy with a form of CaTa₂Ru₃.", "No lower state came from starting with parallel spins."]}, "run_times": {"relaxation_and_ground_state": ["The learned potential PET-MAD, first guess at the structure, which DFT may not use (6 atoms): 20 s on 4 vCPUs (Intel Xeon).", "r²SCAN single point, 5 runs (6 atoms): from 8 s (100 k-points, spin-polarised) to 19 s (968 k-points) on 4 vCPUs (Intel Xeon), summing to 57 s.", "r²SCAN relaxation (6 atoms, 432 k-points, 7 steps): 15 s on 4 vCPUs (Intel Xeon).", "r²SCAN single point with band energies (6 atoms, 486 k-points, bands at 234 k-points): 17 s on 4 vCPUs (Intel Xeon).", "r²SCAN single point with density of states (6 atoms, 200 k-points, 1,600-point k-mesh for the density of states): 15 s on 4 vCPUs (Intel Xeon).", "r²SCAN+SOC single point with density of states (6 atoms, 200 k-points, 1,600-point k-mesh for the density of states): 9 s on 16 vCPUs (Intel Xeon).", "Together these used 11 vCPU-minutes."]}}